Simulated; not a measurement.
{"material": "amorphous Ge₂₅Ga₂₂Te₅₃", "nominal_atomic_percent": {"Ga": 22.0, "Ge": 25.0, "Te": 53.0}, "how_its_cells_were_made": "A learned potential (a NEP) cooled 6 melts of about 100 atoms (starting temperature 1200 K) at 0.7 K/ps, under 0.3 GPa, and another, PET-MAD, annealed them. VASP, in r²SCAN+rVV10 without spin, then relaxed each glass's atoms and volume at 0 K. The melts were cooled under a load, which was chosen to bring six trial glasses near their measured densities. So fast a quench leaves more disorder than a real glass has, and the composition may really crystallise or unmix.", "cell": "Number 1 of 6. One cell's values scatter about the glass's.", "atoms_in_the_cell": {"Ga": 22, "Ge": 25, "Te": 53}, "structure": {"method": "A learned potential's quench, last relaxed in r²SCAN+rVV10 by our DFT code.", "cubic_cell_side_angstrom": 14.62, "positions_angstrom": {"Ga": [[8.45, 7.89, 1.03], [6.43, 9.08, 12.69], [14.02, 9.24, 4.57], [9.65, 3.49, 9.69], [11.58, 3.39, 14.17], [10.49, 3.66, 5.72], [6.79, 14.37, 4.17], [3.44, 6.93, 10.81], [7.42, 9.17, 7.45], [2.63, 3.25, 4.5], [2.64, 14.17, 9.86], [9.95, 1.07, 2.4], [11.02, 10.73, 7.07], [14.42, 8.21, 11.26], [5.28, 9.85, 8.34], [5.66, 9.03, 2.14], [4.96, 1.46, 7.07], [14.38, 5.13, 11.56], [0.14, 2.35, 1.17], [5.6, 5.77, 7.24], [8.45, 10.86, 10.03], [13.47, 12.26, 9.63]], "Ge": [[10.11, 7.47, 4.62], [1.99, 10.66, 6.87], [2.92, 8.26, 14.24], [10.4, 14.05, 10.1], [11.32, 8.67, 8.42], [2.51, 0.42, 14.2], [1.37, 9.65, 1.08], [8.02, 4.01, 5.38], [2.37, 10.68, 3.12], [11.78, 6.16, 8.36], [0.67, 0.9, 6.34], [5.89, 0.33, 12.19], [11.88, 11.6, 12.98], [4.25, 11.82, 7.09], [11.97, 8.94, 0.48], [4.25, 5.9, 14.22], [2.5, 6.9, 3.81], [10.72, 5.25, 11.13], [10.57, 0.25, 6.6], [8.41, 2.04, 13.78], [1.49, 13.48, 1.11], [8.78, 11.81, 1.03], [2.06, 3.92, 8.72], [6.12, 0.9, 2.01], [4.19, 1.86, 0.73]], "Te": [[8.93, 8.3, 9.55], [0.87, 7.53, 5.87], [8.06, 9.83, 2.84], [0.52, 11.66, 4.73], [11.51, 11.66, 1.16], [14.09, 8.21, 2.12], [0.46, 11.57, 14.21], [2.48, 3.63, 1.82], [11.47, 9.87, 4.61], [2.32, 9.15, 11.76], [11.51, 2.45, 7.95], [12.56, 3.27, 11.62], [12.49, 9.87, 10.48], [9.4, 4.72, 13.49], [4.14, 9.07, 4.33], [4.99, 13.91, 8.65], [1.44, 11.84, 9.29], [6.79, 13.98, 14.6], [12.1, 5.82, 5.59], [7.97, 2.81, 2.11], [12.65, 12.81, 7.2], [5.77, 6.61, 12.05], [4.74, 3.41, 8.75], [8.95, 8.92, 13.34], [8.58, 11.66, 7.45], [7.0, 7.53, 5.5], [11.64, 1.62, 4.36], [10.91, 0.82, 14.57], [4.83, 10.18, 14.52], [0.98, 1.42, 9.15], [2.36, 4.62, 11.5], [3.45, 13.54, 12.33], [8.69, 1.36, 10.91], [13.02, 4.2, 1.54], [9.13, 13.37, 3.34], [3.28, 0.79, 5.19], [0.65, 1.87, 13.27], [8.14, 4.99, 7.95], [9.35, 12.36, 11.99], [7.47, 1.37, 6.16], [4.4, 5.15, 4.84], [13.88, 6.89, 13.4], [0.43, 3.55, 5.8], [6.19, 6.51, 1.53], [3.82, 7.55, 8.3], [5.31, 2.81, 13.17], [14.38, 6.45, 9.22], [10.69, 6.93, 1.94], [5.86, 12.06, 4.99], [12.83, 13.9, 11.58], [5.88, 10.84, 10.78], [14.47, 0.18, 2.61], [3.64, 12.76, 2.36]]}}, "density": {"method": "The volume that VASP's r²SCAN+rVV10 gave after the learned potential's quench.", "known_error": "It was about 4% under the measured density in 32 chalcogenide glasses and films.", "g_per_cm3": 5.37}, "thermal_conductivity": {"method": "Calculated by the harmonic theory of Allen and Feldman, in r²SCAN+rVV10 without spin, by our plane-wave PAW DFT code. That relaxed the cell's atoms again at its volume, to 0.003 eV/Å, and found its force constants by perturbation theory, at 420 eV and Γ. They were interpolated to 4×4×4 wavevectors, with the long-ranged forces of the Born charges. A mode's diffusivity sums its couplings to the others by the heat flux, and we gave that sum's delta function a Gaussian's standard deviation of 0.38 meV, which is four spacings of the lower half of the modes. The modes have Bose–Einstein statistics, and the structure is frozen at every temperature. Anharmonicity, the long free paths of sound waves, any electrons' heat and a film's interfaces are left out.", "known_error": "It usually reads low, and it failed its check on changes. For about 35 chalcogenide glasses and films at room temperature, it gave a median of about 0.75 of the measured value, and 0.6 to 1.15 for eight in ten. Most bulk selenides read about 0.7, as did Ge₂Sb₂Te₅, the best-measured film, while one laboratory's films and two Te-rich glasses mostly read high. It followed the changes among bulk Ge–Ga–Se glasses, but among like tellurides it did worse than assuming none. Other temperatures are unchecked, and many such glasses soften or crystallise below 600 K.", "at_300_k_w_per_m_k": 0.162, "along_x_y_and_z_at_300_k_w_per_m_k": [0.168, 0.148, 0.17], "by_temperature_w_per_m_k": {"100 K": 0.149, "150 K": 0.157, "200 K": 0.16, "250 K": 0.161, "300 K": 0.162, "400 K": 0.163, "500 K": 0.163, "600 K": 0.163}}, "dielectric_response": {"method": "Perturbation theory in r²SCAN+rVV10 by our DFT code, on one shifted k-point, with the ions' part from the harmonic modes at Γ. One soft mode can dominate that part in a cell.", "known_error": "These weren't checked against measurements, and defect levels in a quenched cell's gap can inflate them. In 99 chalcogenide cells the electronic constant was a median 6% above that of a method in VASP, and the static one 9%. In this cell, the program warned that the k-points may be too few for this response.", "electronic_dielectric_constant": 13.3, "static_dielectric_constant": 20.4, "mean_born_charges_e": {"Ga": 2.35, "Ge": 1.62, "Te": -1.74}}, "run_times": ["r²SCAN+rVV10 relaxation, perturbation theory with a field and Allen–Feldman sums in our DFT code (100 atoms): 3,532 s on 16 vCPUs (AMD EPYC)."]}